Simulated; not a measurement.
{"formula": "BaTi4Te8", "space_group": "R-3m", "property": "magnetic ground state among collinear orders", "method": {"name": "r²SCAN+rVV10", "program": "dft", "known_error": "On metals with no moment on V to Ni or in an f shell in our tests, it told rightly whether a magnet has a net moment or is an antiferromagnet in 4 of 7, gave moments to 7 of 18 that have no magnetic order, and made weak magnets' moments several times too large. Its competing phases and elements may have used any of our builds. Put on one zero, their energies agreed within 0.13 meV per atom in nine of ten, but about one magnetic run in fifty ended in another state."}, "notes": ["The moments are spins alone, and a site's is that within a sphere whose radius is about 0.4 of its atom's shortest bond.", "A label such as Ti1 counts that element's sites, in the structure's order.", "The values with spin–orbit coupling rest on a further run, with no atom moved and the spins started along c. All the others leave it out.", "The polarisation is averaged over about 0.1 eV.", "r²SCAN+rVV10 can give a metal moments that are too large, or that the real one lacks, and can choose the wrong order."], "caution": "Some of these results are doubtful; see the notes after them.", "values": {"magnetic_order": "ferromagnetic", "kind_of_order_is_decided_in_this_method": false, "net_moment_μB_per_formula_unit": 2.14, "magnetisation_T": 0.058, "site_moments_μB": {"Ti1": 0.63, "Ti2": 0.53, "Te1": -0.07, "Te2": -0.05}, "spin_polarisation_at_fermi_level_percent": 86, "with_spin_orbit": {"sizes_of_spin_moments_μB": {"Ti": 0.56}, "net_spin_moment_μB_per_formula_unit": 2.17}, "without_it_on_the_same_k_points": {"sizes_of_spin_moments_μB": {"Ti": 0.57}, "net_spin_moment_μB_per_formula_unit": 2.25}, "list_of_orders": [{"order": "spins opposed in none of the Ti1–Ti2 pairs at 3.87 Å, none at 6.71 Å and all at 8.65 Å", "energy_meV_per_magnetic_atom": -0.6}, {"order": "parallel spins", "energy_meV_per_magnetic_atom": 0}, {"order": "spins opposed in 1/3 of the Ti1–Ti2 pairs at 3.87 Å, 2/3 at 6.71 Å and 5/6 at 8.65 Å (0.3 μB on Ti)", "energy_meV_per_magnetic_atom": 17.8}, {"order": "spins opposed in 1/3 of the Ti1–Ti2 pairs at 3.87 Å, 2/3 at 6.71 Å and 2/3 at 8.65 Å (0.3 μB on Ti)", "energy_meV_per_magnetic_atom": 17.8}]}, "structure": {"cell": {"a": 7.744, "c": 25.075}, "sites": [["Ba", "3a", 0, 0, 0], ["Ti", "3b", 0, 0, 0.5], ["Ti", "9d", 0.5, 0, 0.5], ["Te", "6c", 0, 0, 0.2334], ["Te", "18h", 0.1636, 0.8364, 0.5663]], "relaxed_in": "r²SCAN+rVV10", "starting_structure": "a calculated one from the Alexandria database"}, "ground_state": {"method": "r²SCAN+rVV10", "program": "dft", "energy_above_hull_meV_per_atom": 59}, "notes_on_the_results": {"notes": ["By their coarse meshes of k-points, the list's energies can be several meV off.", "The magnetic order is undecided, since the lowest states are too close to rank with confidence. One of them has opposed spins and no net moment, and the values are for another.", "This is the lowest state found from 11 collinear starts. The list's distances and energies, per Ti, are from rougher runs with fewer k-points, on the structure relaxed from parallel spins. With the full k-points, and relaxed only where that promised a gain, the best other state lies 0.2 meV per Ti higher. The list leaves out further states, from +19.9 up."]}}